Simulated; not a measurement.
{"formula": "V2O3", "space_group": "C2/c", "property": "refractive index and optical absorption", "method": {"name": "r²SCAN+U by independent particles, moved to HSE06's gap, without excitons, local fields, phonons or spin–orbit coupling", "program": "dft", "known_error": "We have no test on magnets, and in our tests on 54 other crystals with direct gaps over 1.2 eV, it missed the refractive index measured below the gap by 3% on average."}, "notes": ["HSE06 can hold up moments and open a false gap in a compound that is really a metal, as many with one d electron or a mixed valence are.", "The onsets share the error of HSE06's gap. In our tests on seven magnetic oxides of Ti or V, HSE06's gap was 0.9 to 2.2 eV wider than the measured one.", "The remaining notes are on the crystal's structure and ground state.", "In our tests on oxides, the gap in r²SCAN with a U missed measured ones by 0.5 eV on average, and was about as often too wide as too narrow.", "r²SCAN+U can choose the wrong magnetic order, or give one to a crystal that really has none.", "With a U, an order of the d orbitals can distort a crystal far more than it really does."], "caution": "Some of these results are doubtful; see the notes after them.", "structure": {"cell": {"a": 8.631, "b": 5.074, "c": 5.545, "beta": 123.34}, "sites": [["V", "8f", 0.0955, 0.2469, 0.0482], ["O", "4e", 0, 0.0696, 0.25], ["O", "8f", 0.1527, 0.4, 0.7579]], "relaxed_in": "r²SCAN+U (U = 1 eV on V)", "starting_structure": "a measured one from the Crystallography Open Database"}, "values": {"refractive_index_at_long_wavelengths": 2.45, "electronic_permittivity": 5.98, "refractive_index_at_589_nm": 2.82, "refractive_index_at_589_nm_by_polarisation": {"along b": 2.42, "at 19° from c": 2.77, "at 52° from a": 3.21}, "birefringence_at_long_wavelengths": 0.303, "birefringence_at_589_nm": 0.792, "abbe_number": null, "onset_of_direct_absorption_at_1_per_μm_eV": 2.21, "onset_above_band_gap_eV": 0.09, "onset_of_direct_absorption_at_10_per_μm_eV": 2.53, "direct_absorption_at_589_nm_per_μm": 0, "efficiency_of_an_ideal_solar_cell_0.5_μm_thick_by_direct_absorption_percent": 17.5}, "measured": ["The measured optical gap is about 0.5 eV, at 100 K, by reflectance and ellipsometry, on a polycrystalline film, taken here to be of the form with space group C2/c (Qazilbash et al., arXiv:0803.2739, 2008).", "A measured optical gap includes the effect of vibrations, which usually narrow it, by as much as 1 eV in the widest gaps. The exciton's binding lowers it too, and only some calculations include that. It can lie above a calculated one where the gap is indirect or forbidden, or where it is read from a Tauc plot, which depends on the kind of transition that is assumed."], "ground_state": {"method": "r²SCAN+U", "program": "dft", "energy_above_hull_meV_per_atom": 0, "magnetic_order": "antiferromagnetic", "kind_of_order_is_decided_in_this_method": false}, "notes_on_the_results": {"notes": ["Every transition is moved up by 1.34 eV, which makes the least direct gap 2.21 eV, as in HSE06. The band gap in HSE06 is 2.12 eV, and without phonons nothing is absorbed between the two.", "The transition across r²SCAN+U's least direct gap is weak: its Kane energy 2|p|²/m is 0.14 eV, as a mean over polarisations. No transition at that point up to 3.0 eV higher has a mean Kane energy of 1 eV.", "Some polarisation reaches 1 per μm at 2.21 eV, and at 2.34 eV all of them do, a spread of 0.13 eV.", "Up to 9 eV, the mean ε₂, smoothed, has peaks of 3.7 at 2.7 eV and 4.6 at 5.4 eV.", "The mean index rises by 0.2927 from 656 to 486 nm, for an Abbe number of 6.2, which doesn't count, since the crystal absorbs at or near those wavelengths.", "Sunlight (AM1.5G) offers 12.2 mA/cm² above the band gap of 2.12 eV, of which a film 500 nm thick on a mirror, with no reflection at its front, absorbs 10.5. With only the radiative loss of a perfect absorber with that gap, a film's efficiency would be 17.5%. That is as uncertain as the absorption near the edge.", "The shift exceeds the gap that it corrects, so the strength of the absorption near the edge is uncertain. Where that absorption is strong, the index is uncertain too, even at long wavelengths. In a magnet one shift for all transitions is crude, and those within an ion's own shell, which colour many such crystals, are missing.", "The remaining notes are on the crystal's structure and ground state.", "The crystal's relaxation began in space group R-3c with 10 atoms in the primitive cell, and didn't keep that symmetry.", "The magnetic order is undecided, since the states that were compared may fill their orbitals differently.", "Against the structure on which the magnetic orders were first compared, the lowest one's relaxation strains the crystal by up to 2.5% and shifts atoms by up to 0.07 Å."]}, "run_times": {"this_property": ["HSE06 single point with band energies (20 atoms, 32 k-points, bands at 6 k-points, spin-polarised): 3.0 min on 16 vCPUs (AMD EPYC).", "r²SCAN+U single point with independent-particle optics, 2 runs (20 atoms, 200 k-points, spin-polarised): 71 s (1 k-point for the optics, 65 empty bands) and 18 min (90 empty bands) on 16 vCPUs.", "Together these used 6.0 vCPU-hours."]}}